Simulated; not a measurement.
{"formula": "Sr3Al2As4", "space_group": "C2/c", "property": "barrier to an ion's migration", "of": {"ion": "As", "charge": -3, "mechanism": "vacancy", "path": "the easiest that leads in all three directions"}, "method": {"name": "r²SCAN+rVV10 in a supercell, on paths from nudged elastic bands in the learned potential PET-MAD", "program": "The DFT code, with UPET 0.3.1 and ASE 3.30 for the paths", "known_error": ""}, "notes": ["The barrier is the least energy, above the lowest form of one isolated vacancy, at which the hops that were found join into one network in three directions. The energy to make the vacancy, its binding to other defects, and zero-point motion are left out.", "The potential's own figures come from structures that the learned potential PET-MAD relaxed and DFT didn't. The potential was trained on r²SCAN, and has no notion of charge.", "The limiting hop is that of DFT's path, and needn't be the one that sets the potential's own barrier.", "Within one search, any second potential only recalculates the energies, with no atom moved, and its figures aren't given here.", "An element's sites are numbered in the order in which the structure lists them.", "The search follows a limited number of forms and hops, and can miss a lower path.", "Fixed settings of the search for hops, unless a run says otherwise: BFGS relaxes the defect's forms to 0.015 eV/Å or for 150 steps, whichever comes first. Each hop is first relaxed halfway along, in up to 5 of the roomiest ways past the atoms in between. Only hops that may bear on a barrier, and a few more, get a band, by one of those ways. Another way gets one only if its middle lies below that band's top, so a lower way can be missed. A band starts with 5 to 9 images between its ends, and has springs of 1 eV/Å² and the improved tangent. FIRE moves it to 0.3 eV/Å or for 25 steps, and then, with its top image climbing and looser limits for the others, to 0.04 eV/Å or for 80 steps. A band that passes a resting place is split there. A top image that hasn't settled is then moved on its own, by BFGS. A hop is given up if its ends relax to other places, if over 0.12 eV/Å is left on its top image, or if an atom jumps over 2.2 Å between images. In a larger cell BFGS relaxes each form and saddle to 0.01 eV/Å or for 110 steps, with a saddle kept from moving along its unstable mode, or along its band if none is found. It counts as lost there if its fastest atom's distance to one of its 4 nearest neighbours changes by over 0.3 Å. Any band still running 120 minutes into the search is stopped, and so is any relaxation at 180 minutes.", "Fixed settings of the denser bands in PET-MAD: up to 12 hops that still have no saddle, and may decide the easiest path or the barrier that was asked for, get such bands from two starts, and keep the lower. Those have 7 to 35 images between their ends, whatever number the run has set, and springs of 5 eV/Å². FIRE moves them whole for up to 250 steps, and only then do their top images climb, by BFGS. They are given up 220 minutes into the search, and in this potential the search's other two limits on time are 180 minutes longer than usual.", "Fixed settings of DFT's correction of a hop: it takes up to 10 quasi-Newton steps, which start from the potential's force constants and move no atom over 0.2 Å. They end once the next is predicted to change the energy by under 0.02 eV, or 0.06 after the last that is allowed, and that change is added. A saddle whose first forces reach 0.15 eV/Å (rms) is also tested by a step off it, if any step is left.", "The remaining notes are on the crystal's structure and ground state.", "The gap in r²SCAN+rVV10 is typically 20 to 30% too narrow, by our tests."], "caution": "Some of these results are doubtful; see the notes after them.", "values": {"barrier_in_all_three_directions_eV": 2.53, "hops_calculated_in_DFT": [{"between": "As2 and As1", "length_Å": 4.02, "saddle_above_the_lowest_form_eV": 1.75}, {"between": "As2 and As1", "length_Å": 4.12, "saddle_above_the_lowest_form_eV": 1.93}, {"between": "As2 and As1", "length_Å": 4.18, "saddle_above_the_lowest_form_eV": 2.33}, {"between": "As2 and As2", "length_Å": 4.93, "direction": "along [1 0 −1]", "saddle_above_the_lowest_form_eV": 2.53}, {"between": "As1 and As1", "length_Å": 4.4, "direction": "along [1 0 −2]", "saddle_above_the_lowest_form_eV": 2.54}, {"between": "As1 and As1", "length_Å": 4.83, "saddle_above_the_lowest_form_eV": 3.66}], "energy_above_the_lowest_form_eV": {"As2": 0.0, "As1": 0.68}, "neighbours_of_the_moving_ion": {"at_the_limiting_saddle": "2 Al at 2.85 Å and 5 Sr at 2.92 to 3.36 Å", "nearest_other_atom_there": "As at 3.28 Å", "nearest_Al_there_had_they_not_moved": "3.01 Å", "nearest_Al_when_it_is_on_its_lattice_site": "2 at 2.47 Å"}, "by_the_learned_potential_alone": {"barrier_in_all_three_directions_without_size_correction_eV": null, "energies_along_the_limiting_hop_without_size_correction_eV": [0.0, 0.34, 1.38, 2.3, 2.93, 3.19, 2.91, 2.28, 1.36, 0.33, 0.0], "limiting_hop_bows_by_Å": 0.8}}, "structure": {"cell": {"a": 13.5, "b": 10.442, "c": 6.806, "beta": 90.48}, "sites": [["Sr", "4e", 0, 0.0982, 0.25], ["Sr", "8f", 0.1221, 0.3704, 0.5381], ["Al", "8f", 0.205, 0.1234, 0.9189], ["As", "8f", 0.116, 0.3245, 0.0245], ["As", "8f", 0.159, 0.0822, 0.5741]], "relaxed_in": "r²SCAN+rVV10", "starting_structure": "a calculated one from the Materials Project"}, "ground_state": {"method": "r²SCAN+rVV10", "program": "dft", "energy_above_hull_meV_per_atom": 0, "magnetic_order": "none"}, "notes_on_the_results": {"notes": ["The supercell has 72 atoms and repeats every 12.5 Å, with the crystal's lattice held. The vacancy is made by removing As³⁻, against a uniform background charge, so no polaron goes with it. A real vacancy may take a lower charge than that.", "As the potential relaxes it in this supercell, without DFT, the vacancy is lowest at As2. It is 0.15 eV higher at As1. As DFT relaxed As2, an atom moved 1.0 Å, so its energy may be another form's.", "The barrier isn't corrected for the strain between the defect and its periodic copies, which is often worth 0.1 eV. The potential's correction, from a cell of 288 atoms (19.1 Å), wasn't applied, since the potential misses r²SCAN+rVV10's energy for a form or saddle here by over 0.2 eV. With the larger cell's energies, the potential's own barrier would go from 2.56 to 2.31 eV. No elastic band was run there, and its forms and saddles were only relaxed again, so one of them may have turned into another. By a sum over point charges, the charge's interaction with its copies makes the barrier too high by about 1.2 eV divided by the static permittivity, which wasn't calculated.", "On the potential's vacancy and saddle, r²SCAN+rVV10 found forces of 0.30 eV/Å (rms). Relaxing them in r²SCAN+rVV10 moved atoms by up to 0.99 Å. That took 7 steps for the vacancy and 8 steps for the saddle.", "Of 21 candidate hops, the potential has a finished band for 9. With no correction for the cell's size, it has the limiting hop's top at 3.19 eV. The lowest hops that this calculation left to the potential are one from As2 to As2, of 3.81 Å in the bc plane, with its top at 1.73 eV; one from As1 to As1, of 3.96 Å, at 3.16 eV; one from As2 to As1, of 4.55 Å, at 3.67 eV. Those with no finished band include one from As2 to As1, of 4.54 Å, whose roughly relaxed middle lies at 3.29 eV.", "The easiest path, which crosses the crystal along c, takes 0.89 eV, by a calculation that rests partly on structures which only the potential relaxed.", "The potential's own barrier has no value, since the top of a hop that may decide the barrier changes from 1.73 to 1.31 eV between supercells of 72 and 288 atoms. Taken as they stand, its energies give 2.56 eV in this supercell."]}, "run_times": {"this_property": ["The learned potential PET-MAD, relaxations and nudged elastic bands for a vacancy's hops, then single points of the smaller cell in PET-OMat (71 atoms, at least 9 paths, minima and saddles relaxed again with 287 atoms): 7.5 min on 16 vCPUs (AMD EPYC).", "The learned potential PET-MAD, finite-difference Hessian to precondition DFT's steps, 8 runs (71 atoms): 39 to 78 s each on 4 vCPUs, summing to 8.6 min.", "r²SCAN+rVV10 single point, 58 runs (71 atoms, 1 k-point, charged cell): 11 to 26 s each on 16 vCPUs, summing to 15 min.", "Together these used 6.6 vCPU-hours."]}}